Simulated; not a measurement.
{"formula": "MnTc2O8", "space_group": "C2/m", "property": "refractive index and optical absorption", "method": {"name": "r²SCAN+rVV10 by independent particles, moved to HSE06's gap, without excitons, local fields, phonons or spin–orbit coupling", "program": "dft", "known_error": "We have no test on magnets, and in our tests on 54 other crystals with direct gaps over 1.2 eV, it missed the refractive index measured below the gap by 3% on average."}, "notes": ["In a magnet one shift for all transitions is crude, and those within an ion's own shell, which colour many such crystals, are missing. Local fields would lower the index and the absorption most for light polarised perpendicular to its layers. In our tests on four layered semiconductors, that index less the one within the layers was 0.2 to 0.6 too high, so a large birefringence may be half the real one, and a small one many times too small or of the wrong sign.", "The onsets share the error of HSE06's gap. In our tests on 44 magnetic insulators of 3d metals, HSE06 missed the measured gap, mostly an edge of absorption, by 0.7 eV on average, and was usually too wide.", "The remaining notes are on the crystal's structure and ground state.", "Without a U, the gap in r²SCAN+rVV10 of a compound with moments on an open d shell can be several times too narrow.", "r²SCAN+rVV10 can choose the wrong magnetic order, or give one to a crystal that really has none."], "structure": {"cell": {"a": 9.768, "b": 5.844, "c": 5.44, "beta": 91.73}, "sites": [["Mn", "2a", 0, 0, 0], ["Tc", "4i", 0.3264, 0, 0.3052], ["O", "4i", 0.1497, 0, 0.2777], ["O", "4i", 0.3675, 0, 0.6094], ["O", "8j", 0.1126, 0.2547, 0.8305]], "relaxed_in": "r²SCAN+rVV10", "starting_structure": "a guess, made by putting other elements into another crystal's structure, and relaxing or resizing it with learned potentials"}, "values": {"refractive_index_at_long_wavelengths": 2.29, "electronic_permittivity": 5.25, "refractive_index_at_589_nm": 2.48, "refractive_index_at_589_nm_by_polarisation": {"at 17° from c": 2.3, "along b": 2.42, "at 19° from a": 2.7}, "birefringence_at_long_wavelengths": 0.189, "birefringence_at_589_nm": 0.398, "abbe_number": null, "onset_of_direct_absorption_at_1_per_μm_eV": 2.58, "onset_above_band_gap_eV": 0.07, "onset_of_direct_absorption_at_10_per_μm_eV": 2.71, "direct_absorption_at_589_nm_per_μm": 0, "efficiency_of_an_ideal_solar_cell_0.5_μm_thick_by_direct_absorption_percent": 10.0}, "ground_state": {"method": "r²SCAN+rVV10", "program": "dft", "energy_above_hull_meV_per_atom": 2, "magnetic_order": "antiferromagnetic"}, "notes_on_the_results": {"notes": ["Every transition is moved up by 1.23 eV, which makes the least direct gap 2.58 eV, as in HSE06. The band gap in HSE06 is 2.51 eV, and without phonons nothing is absorbed between the two.", "The transition across r²SCAN+rVV10's least direct gap is weak: its Kane energy 2|p|²/m is 0.43 eV, as a mean over polarisations. That is summed over the 2 transitions within about 0.03 eV of the lowest. The first transition at that point whose mean Kane energy is 1 eV or more lies 2.44 eV higher.", "Some polarisation reaches 1 per μm at 2.58 eV, and at 2.83 eV all of them do, a spread of 0.26 eV. The first polarisation lies at 19° from a and the last along b, 90° apart.", "Up to 10 eV, the mean ε₂, smoothed by 0.1 eV, has peaks of 3.4 at 3.0 eV, 11 at 5.5 eV and 4.1 at 7.9 eV.", "The mean index rises by 0.3679 from 656 to 486 nm, for an Abbe number of 4.0, which doesn't count, since the crystal absorbs at or near those wavelengths.", "Sunlight (AM1.5G) offers 6.1 mA/cm² above the band gap of 2.51 eV, of which a film 500 nm thick on a mirror, with no reflection at its front, absorbs 4.9 by direct transitions. With only the radiative loss of a perfect absorber with that gap, a film's efficiency would be 10.0%.", "The remaining notes are on the crystal's structure and ground state.", "The crystal's relaxation began in space group P-3m1 with 11 atoms in the primitive cell, and didn't keep that symmetry."]}, "run_times": {"this_property": ["HSE06 single point with band energies (22 atoms, 30 k-points, bands at 5 k-points, spin-polarised): 89 s on 16 vCPUs (Intel Xeon).", "r²SCAN+rVV10 single point with independent-particle optics (22 atoms, 192 k-points, 190 bands, k·p interpolation between the k-points, spin-polarised): 2.4 min on 16 vCPUs (Intel Xeon).", "r²SCAN+rVV10 single point with independent-particle optics (22 atoms, 192 k-points, 1 k-point for the optics, 59 empty bands, spin-polarised): 87 s on 16 vCPUs (Intel Xeon).", "Together these used 85 vCPU-minutes."]}}